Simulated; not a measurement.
{"subject": "A step of wet etching: the Si–O bond of Si(NHSiH₃)₂(OH)–OSiH₃, attacked in water by H₃PO₄, with 3 further water molecules", "context": "The cluster is a free molecule that stands for one site of silicon oxynitride, with no lattice to hold it. The etchant is met in hot phosphoric acid. Clusters and etchants are crossed systematically, so this needn't be a workable etch, and one step's rate isn't a film's etch rate.", "cluster_smiles": "O[Si:1](N[SiH3])(N[SiH3])[O:2][SiH3]", "etchant_smiles": "[OH:3]P(O)(O)=O", "numbered_atoms": "1 is the centre, 2 leaves it, and 3 or an atom like it attacks. Protons on N, O, S and halogens are free to move, so the names are of the starting forms.", "total_charge": 0, "method": {"search": "A learned potential (OrbMol-v2), with a correction for the solvent that we fitted to DFT, searched at random for the complexes, intermediates and saddles, with protons passing directly or by way of the other molecules. It kept only paths on which the named etchant breaks the named bond, though a water may bind the centre too, and which leave the cluster's other bonds whole. So an attack by another of the molecules, on another bond or on a capping group may be faster. Most of that search ran on a quicker network that we taught to copy the potential, which then refined the lowest. All structures are closed shells, so no path by way of radicals, or of the solid's own electrons and holes, was searched.", "structures_and_vibrations": "B3LYP-D4 in PySCF, in a C-PCM continuum of water with SMD's radii (but at least 2 Å for metals), then converged the lowest candidates, followed each saddle downhill to both its ends by relaxations in short steps, and gave the vibrations, by differences of its forces. Its basis is def2-SVP on H to F, and def2-TZVP on heavier atoms without the main groups' f functions, with diffuse functions on N, chalcogens and halogens. Every structure, vibration and energy here is from DFT or beyond. ", "energies": "Final energies are single points by PySCF, in the def2-TZVPD basis with density fitting, in SMD's continuum of water at 25 °C, with SMD18's radii for Br and I and at least 2 Å for each metal. Elements past Kr have def2's scalar-relativistic core potentials, and there is no other relativity, no spin–orbit coupling and no counterpoise correction. The second continuum is C-PCM, with 1.2 times the van der Waals radii (1.32 Å for H, and at least 2.4 Å for metals) and no surface tensions. The values in a vacuum are on the same structures. There most ions with two or more negative charges don't bind their last electrons, which only the basis holds in. CCSD(T) is a composite estimate of its basis limit in a vacuum, with ωB97M-V's solvation energy added: Hartree–Fock in quadruple zeta, MP2's correlation extrapolated from triple and quadruple zeta (both by PySCF), and Psi4's DLPNO-CCSD(T) less its local MP2 in triple zeta, with its normal cut-offs, but for a tight one on pairs and looser ones on triples. The bases are jun-cc-pV(n+d)Z for H, B to F and Al to Cl, cc-pwCVnZ for the d block, and aug-cc-pwCVnZ less its highest diffuse shell for the heavier p block, with core potentials from Cu on. The d block's outer cores and the heavier p block's d shells are correlated, and other cores are frozen. On 14 small reactions of ours, the local approximation was 0.014 eV (0.6% of their mean size) from canonical CCSD(T) on average, and at most 0.04 eV (3%), and bound every complex a little too weakly.", "charges_and_bond_orders": "Charges, Wiberg's bond orders (both in intrinsic atomic orbitals) and frontier levels are ωB97M-V's in SMD. Atoms are numbered by their lines in that point's own structure, and angles are in degrees.", "free_energies": "A free energy adds to each method's energy the zero-point and thermal terms of a rigid rotor and harmonic oscillator, with Grimme's free-rotor entropy for soft modes, at 1 mol/L. Each state is the lowest arrangement that was found for it, with no symmetry number or entropy of conformers, so values are for one bond. Changes of conformer and of hydrogen bonds, the moves of protons away from an intermediate's centre or within the reactants' and products' complexes, and a metal's uptake of water are all taken to be fast.", "barriers_and_rates": "The barrier is the largest rise in free energy along the path, from the separate reactants, their complex, or any intermediate that is reached before that rise's top. B3LYP-D4, with estimated thermal terms, judges which minima off the path are so reached. But where such a minimum seemed deep enough to raise the barrier, and its way in lay within about 30 kJ/mol of that top, ωB97M-V at 25 °C settles it for all methods. Every method's barrier is along the path that is lowest by ωB97M-V, which needn't be its own lowest. Rates are Eyring's, with no tunnelling or recrossing. The continuum is that of pure water at 25 °C at every temperature, which is a rough stand-in for a hot or concentrated bath, and its own entropy is counted in the energy. Bringing molecules together costs a gas's entropy here, so a barrier from the separate reactants probably grows too fast with temperature, by roughly 15 kJ/mol in 100 K, and these rates give no reliable activation energy."}, "known_errors": "These calculations missed their check against measurements, in every method. On 31 measured rates of molecules in water, ωB97M-V's barriers are 13 kJ/mol (17%) off on average, which is over a hundredfold in rate. It orders 49 of 53 clearly different pairs of molecules' rates rightly, but its differences are about as far off as the measured ones are large. Against 19 etch rates of Si, Ge and their compounds, each taken as one site's barrier, it's 27 kJ/mol (30%) off, and orders only 16 of 21 clear pairs rightly, so it doesn't predict selectivities. Its 22 activation energies are 30 kJ/mol (51%) too low on average. No molecule tested an oxidation, fluoride's attack on Si, or any bond of Si or Ge but Si–O, and nothing tested HfO₂, ZrO₂, a low-k film or any III–V compound but AlN. For Si–O bonds, ωB97M-V's barriers are 13 kJ/mol (19%) too high on average for four methylsiloxanes with H₃O⁺ and OH⁻, but 30 (30%) too low against six etch rates of silica. In our own tests, three new searches in place of the one, with an earlier and less thorough way of following them up, moved 102 barriers by 4 kJ/mol (6%) on average, 13 of them by over 10, and by at most 26. Converging and vibrating the structures again in a triple-zeta basis on every atom moved 21 smaller cases' barriers by 1.2 kJ/mol (1.4%) on average, and by at most 4. The forces leave out the grid's response. Adding it, on a finer grid, moved 34 structures' free energies by 0.3 kJ/mol on average (0.4% of a typical barrier), and by at most 3.", "separate_reactants": {"about": "The zero of every level is the cluster alone at 1 mol/L, and the etchant together with its waters at 1 mol/L, each in the continuum.", "cluster": {"centre": "Si2", "centre's_charge": 1.85, "centre's_neighbours": [{"atoms": "Si2–O7", "group": "O(Si), which leaves", "length_ang": 1.642, "bond_order": 0.69, "charge": -1.02, "hydrogen_bonds_accepted": 0}, {"atoms": "Si2–O1", "group": "OH", "length_ang": 1.646, "bond_order": 0.75, "charge": -0.9, "hydrogen_bonds_accepted": 0, "angle_from_the_leaving_atom": 109}, {"atoms": "Si2–N3", "group": "NH(Si)", "length_ang": 1.704, "bond_order": 0.78, "charge": -1.2, "hydrogen_bonds_accepted": 0, "angle_from_the_leaving_atom": 114}, {"atoms": "Si2–N5", "group": "NH(Si)", "length_ang": 1.708, "bond_order": 0.77, "charge": -1.2, "hydrogen_bonds_accepted": 0, "angle_from_the_leaving_atom": 104}], "highest_filled_eV": -9.837, "lowest_empty_eV": 0.784}, "etchant_with_its_waters": {"molecules": "H₃PO₄ + 3 H₂O", "highest_filled_eV": -11.023, "imaginary_modes_counted_as_real_per_cm": ["14i"]}}, "mechanism": "associative: the centre takes a new group, and the bond breaks afterwards", "lowest_path_found": [{"point": "the reactants' complex", "molecules": "Si₄H₁₂N₂O₂ + H₃PO₄ + 3 H₂O", "free_energy_at_25_C_kJ_per_mol": {"ωB97M-V": 20.3, "PBE0-D3(BJ)": 9.7, "r²SCAN-D4": 8.4, "LC-ωPBE-D3(BJ)": 18.0, "ωB97M-V in C-PCM": 16.8}, "energy_without_thermal_terms_by_ωB97M-V_kJ_per_mol": -49.8, "centre": "Si2", "centre's_charge": 1.84, "centre's_neighbours": [{"atoms": "Si2–O7", "group": "O(Si), which leaves", "length_ang": 1.632, "bond_order": 0.71, "charge": -1.0, "hydrogen_bonds_accepted": 0}, {"atoms": "Si2–O1", "group": "OH", "length_ang": 1.642, "bond_order": 0.75, "charge": -0.89, "hydrogen_bonds_accepted": 1, "angle_from_the_leaving_atom": 110}, {"atoms": "Si2–N3", "group": "NH(Si)", "length_ang": 1.736, "bond_order": 0.73, "charge": -1.17, "hydrogen_bonds_accepted": 1, "angle_from_the_leaving_atom": 102}, {"atoms": "Si2–N5", "group": "NH(Si)", "length_ang": 1.7, "bond_order": 0.8, "charge": -1.2, "hydrogen_bonds_accepted": 0, "angle_from_the_leaving_atom": 115}], "imaginary_modes_counted_as_real_per_cm": ["14i"]}, {"point": "saddle 1", "what": "Between the two ends of its descents, Si2–O13 forms.", "unstable_mode_per_cm": "78i", "that_mode_mostly_changes": ["Si2–O13"], "free_energy_at_25_C_kJ_per_mol": {"ωB97M-V": 45.7, "PBE0-D3(BJ)": 47.0, "r²SCAN-D4": 44.0, "LC-ωPBE-D3(BJ)": 46.4, "ωB97M-V in C-PCM": 46.8}, "energy_without_thermal_terms_by_ωB97M-V_kJ_per_mol": -38.4, "centre": "Si2", "centre's_charge": 1.81, "centre's_neighbours": [{"atoms": "Si2–O7", "group": "O(Si), which leaves", "length_ang": 1.676, "bond_order": 0.63, "charge": -1.02, "hydrogen_bonds_accepted": 0}, {"atoms": "Si2–O1", "group": "OH", "length_ang": 1.636, "bond_order": 0.8, "charge": -0.9, "hydrogen_bonds_accepted": 0, "angle_from_the_leaving_atom": 98}, {"atoms": "Si2–N3", "group": "NH(Si)", "length_ang": 1.702, "bond_order": 0.82, "charge": -1.18, "hydrogen_bonds_accepted": 0, "angle_from_the_leaving_atom": 100}, {"atoms": "Si2–N5", "group": "NH₂(Si)", "length_ang": 1.844, "bond_order": 0.54, "charge": -0.95, "hydrogen_bonds_accepted": 0, "angle_from_the_leaving_atom": 94}, {"atoms": "Si2–O13", "group": "O(P)", "length_ang": 2.227, "bond_order": 0.24, "charge": -0.99, "hydrogen_bonds_accepted": 1, "angle_from_the_leaving_atom": 173}]}, {"point": "intermediate 1", "what": "an adduct", "molecules": "Si₄H₁₅PN₂O₆ + 3 H₂O", "free_energy_at_25_C_kJ_per_mol": {"ωB97M-V": 10.3, "PBE0-D3(BJ)": 10.0, "r²SCAN-D4": 8.1, "LC-ωPBE-D3(BJ)": 6.0, "ωB97M-V in C-PCM": 10.5}, "energy_without_thermal_terms_by_ωB97M-V_kJ_per_mol": -73.8, "centre": "Si2", "centre's_charge": 1.79, "centre's_neighbours": [{"atoms": "Si2–O7", "group": "O(Si), which leaves", "length_ang": 1.68, "bond_order": 0.63, "charge": -1.0, "hydrogen_bonds_accepted": 1}, {"atoms": "Si2–O1", "group": "OH", "length_ang": 1.658, "bond_order": 0.75, "charge": -0.91, "hydrogen_bonds_accepted": 0, "angle_from_the_leaving_atom": 116}, {"atoms": "Si2–N3", "group": "NH(Si)", "length_ang": 1.717, "bond_order": 0.79, "charge": -1.18, "hydrogen_bonds_accepted": 0, "angle_from_the_leaving_atom": 119}, {"atoms": "Si2–N5", "group": "NH₂(Si)", "length_ang": 2.01, "bond_order": 0.41, "charge": -0.93, "hydrogen_bonds_accepted": 0, "angle_from_the_leaving_atom": 86}, {"atoms": "Si2–O13", "group": "O(P)", "length_ang": 1.809, "bond_order": 0.48, "charge": -0.96, "hydrogen_bonds_accepted": 0, "angle_from_the_leaving_atom": 92}]}, {"point": "saddle 2", "what": "Between the two ends of its descents, H18 moves from O9 to N3.", "unstable_mode_per_cm": "906i", "that_mode_mostly_changes": ["N3–H18", "O9–H18"], "free_energy_at_25_C_kJ_per_mol": {"ωB97M-V": 25.6, "PBE0-D3(BJ)": 17.7, "r²SCAN-D4": 16.4, "LC-ωPBE-D3(BJ)": 16.5, "ωB97M-V in C-PCM": 28.2}, "energy_without_thermal_terms_by_ωB97M-V_kJ_per_mol": -41.5, "centre": "Si2", "centre's_charge": 1.8, "centre's_neighbours": [{"atoms": "Si2–O7", "group": "O(Si), which leaves", "length_ang": 1.652, "bond_order": 0.69, "charge": -1.01, "hydrogen_bonds_accepted": 0}, {"atoms": "Si2–O1", "group": "OH", "length_ang": 1.643, "bond_order": 0.78, "charge": -0.9, "hydrogen_bonds_accepted": 0, "angle_from_the_leaving_atom": 125}, {"atoms": "Si2–N3", "group": "NH(Si)", "length_ang": 1.799, "bond_order": 0.63, "charge": -1.09, "hydrogen_bonds_accepted": 1, "angle_from_the_leaving_atom": 115}, {"atoms": "Si2–N5", "group": "NH₂(Si)", "length_ang": 2.009, "bond_order": 0.41, "charge": -0.94, "hydrogen_bonds_accepted": 0, "angle_from_the_leaving_atom": 87}, {"atoms": "Si2–O13", "group": "O(P)", "length_ang": 1.786, "bond_order": 0.52, "charge": -0.98, "hydrogen_bonds_accepted": 0, "angle_from_the_leaving_atom": 91}], "other_changing_bonds": [{"atoms": "N3–H18", "length_ang": 1.344, "bond_order": 0.37}, {"atoms": "O9–H18", "length_ang": 1.173, "bond_order": 0.46}]}, {"point": "intermediate 2", "what": "an adduct", "molecules": "Si₄H₁₅PN₂O₆ + 3 H₂O", "free_energy_at_25_C_kJ_per_mol": {"ωB97M-V": 3.4, "PBE0-D3(BJ)": 1.1, "r²SCAN-D4": -0.5, "LC-ωPBE-D3(BJ)": -4.4, "ωB97M-V in C-PCM": 5.3}, "energy_without_thermal_terms_by_ωB97M-V_kJ_per_mol": -80.2, "centre": "Si2", "centre's_charge": 1.83, "centre's_neighbours": [{"atoms": "Si2–O7", "group": "O(Si), which leaves", "length_ang": 1.638, "bond_order": 0.69, "charge": -1.01, "hydrogen_bonds_accepted": 0}, {"atoms": "Si2–O1", "group": "OH", "length_ang": 1.634, "bond_order": 0.8, "charge": -0.92, "hydrogen_bonds_accepted": 0, "angle_from_the_leaving_atom": 122}, {"atoms": "Si2–N3", "group": "NH₂(Si)", "length_ang": 1.95, "bond_order": 0.46, "charge": -0.94, "hydrogen_bonds_accepted": 0, "angle_from_the_leaving_atom": 93}, {"atoms": "Si2–N5", "group": "NH₂(Si)", "length_ang": 1.974, "bond_order": 0.45, "charge": -0.93, "hydrogen_bonds_accepted": 0, "angle_from_the_leaving_atom": 89}, {"atoms": "Si2–O13", "group": "O(P)", "length_ang": 1.673, "bond_order": 0.63, "charge": -0.98, "hydrogen_bonds_accepted": 0, "angle_from_the_leaving_atom": 116}], "imaginary_modes_counted_as_real_per_cm": ["13i"]}, {"point": "saddle 3", "what": "Between the two ends of its descents, Si2–O15 forms.", "unstable_mode_per_cm": "59i", "that_mode_mostly_changes": ["Si2–O15"], "free_energy_at_25_C_kJ_per_mol": {"ωB97M-V": 42.1, "PBE0-D3(BJ)": 45.8, "r²SCAN-D4": 40.4, "LC-ωPBE-D3(BJ)": 39.0, "ωB97M-V in C-PCM": 45.2}, "energy_without_thermal_terms_by_ωB97M-V_kJ_per_mol": -50.7, "centre": "Si2", "centre's_charge": 1.8, "centre's_neighbours": [{"atoms": "Si2–O7", "group": "O(Si), which leaves", "length_ang": 1.651, "bond_order": 0.67, "charge": -1.02, "hydrogen_bonds_accepted": 0}, {"atoms": "Si2–O1", "group": "OH", "length_ang": 1.657, "bond_order": 0.76, "charge": -0.89, "hydrogen_bonds_accepted": 0, "angle_from_the_leaving_atom": 113}, {"atoms": "Si2–N3", "group": "NH₂(Si)", "length_ang": 1.955, "bond_order": 0.45, "charge": -0.93, "hydrogen_bonds_accepted": 0, "angle_from_the_leaving_atom": 93}, {"atoms": "Si2–N5", "group": "NH₂(Si)", "length_ang": 1.897, "bond_order": 0.53, "charge": -0.93, "hydrogen_bonds_accepted": 0, "angle_from_the_leaving_atom": 101}, {"atoms": "Si2–O13", "group": "O(P)", "length_ang": 1.727, "bond_order": 0.59, "charge": -0.98, "hydrogen_bonds_accepted": 0, "angle_from_the_leaving_atom": 99}, {"atoms": "Si2–O15", "group": "OH₂", "length_ang": 2.958, "bond_order": 0.06, "charge": -0.82, "hydrogen_bonds_accepted": 0, "angle_from_the_leaving_atom": 166}]}, {"point": "intermediate 3", "what": "an adduct", "molecules": "Si₄H₁₇PN₂O₇ + 2 H₂O", "free_energy_at_25_C_kJ_per_mol": {"ωB97M-V": 18.8, "PBE0-D3(BJ)": 22.8, "r²SCAN-D4": 16.6, "LC-ωPBE-D3(BJ)": 11.9, "ωB97M-V in C-PCM": 27.7}, "energy_without_thermal_terms_by_ωB97M-V_kJ_per_mol": -86.0, "centre": "Si2", "centre's_charge": 1.77, "centre's_neighbours": [{"atoms": "Si2–O7", "group": "O(Si), which leaves", "length_ang": 1.708, "bond_order": 0.61, "charge": -1.03, "hydrogen_bonds_accepted": 0}, {"atoms": "Si2–O1", "group": "OH", "length_ang": 1.714, "bond_order": 0.61, "charge": -0.9, "hydrogen_bonds_accepted": 0, "angle_from_the_leaving_atom": 173}, {"atoms": "Si2–N3", "group": "NH₂(Si)", "length_ang": 1.969, "bond_order": 0.44, "charge": -0.92, "hydrogen_bonds_accepted": 0, "angle_from_the_leaving_atom": 87}, {"atoms": "Si2–N5", "group": "NH₂(Si)", "length_ang": 1.973, "bond_order": 0.44, "charge": -0.92, "hydrogen_bonds_accepted": 0, "angle_from_the_leaving_atom": 90}, {"atoms": "Si2–O13", "group": "O(P)", "length_ang": 1.754, "bond_order": 0.55, "charge": -0.98, "hydrogen_bonds_accepted": 0, "angle_from_the_leaving_atom": 92}, {"atoms": "Si2–O15", "group": "OH₂", "length_ang": 1.87, "bond_order": 0.43, "charge": -0.7, "hydrogen_bonds_accepted": 0, "angle_from_the_leaving_atom": 89}]}, {"point": "saddle 4", "what": "Between the two ends of its descents, H35 moves from O15 to O16 and H36 moves from O16 to O12.", "unstable_mode_per_cm": "436i", "that_mode_mostly_changes": ["O12–H36", "O16–H36"], "free_energy_at_25_C_kJ_per_mol": {"ωB97M-V": 28.6, "PBE0-D3(BJ)": 29.2, "r²SCAN-D4": 19.1, "LC-ωPBE-D3(BJ)": 19.9, "ωB97M-V in C-PCM": 34.6}, "energy_without_thermal_terms_by_ωB97M-V_kJ_per_mol": -65.2, "centre": "Si2", "centre's_charge": 1.76, "centre's_neighbours": [{"atoms": "Si2–O7", "group": "O(Si), which leaves", "length_ang": 1.719, "bond_order": 0.59, "charge": -1.03, "hydrogen_bonds_accepted": 0}, {"atoms": "Si2–O1", "group": "OH", "length_ang": 1.732, "bond_order": 0.59, "charge": -0.9, "hydrogen_bonds_accepted": 0, "angle_from_the_leaving_atom": 171}, {"atoms": "Si2–N3", "group": "NH₂(Si)", "length_ang": 1.978, "bond_order": 0.43, "charge": -0.92, "hydrogen_bonds_accepted": 0, "angle_from_the_leaving_atom": 88}, {"atoms": "Si2–N5", "group": "NH₂(Si)", "length_ang": 2.017, "bond_order": 0.41, "charge": -0.92, "hydrogen_bonds_accepted": 0, "angle_from_the_leaving_atom": 88}, {"atoms": "Si2–O13", "group": "O(P)", "length_ang": 1.791, "bond_order": 0.51, "charge": -0.98, "hydrogen_bonds_accepted": 0, "angle_from_the_leaving_atom": 92}, {"atoms": "Si2–O15", "group": "OH", "length_ang": 1.761, "bond_order": 0.56, "charge": -0.85, "hydrogen_bonds_accepted": 1, "angle_from_the_leaving_atom": 91}], "other_changing_bonds": [{"atoms": "O12–H36", "length_ang": 1.29, "bond_order": 0.35}, {"atoms": "O15–H35", "length_ang": 1.436, "bond_order": 0.24}, {"atoms": "O16–H35", "length_ang": 1.063, "bond_order": 0.59}, {"atoms": "O16–H36", "length_ang": 1.14, "bond_order": 0.49}]}, {"point": "intermediate 4", "what": "an adduct", "molecules": "Si₄H₁₇PN₂O₇ + 2 H₂O", "free_energy_at_25_C_kJ_per_mol": {"ωB97M-V": 6.3, "PBE0-D3(BJ)": 11.6, "r²SCAN-D4": 7.0, "LC-ωPBE-D3(BJ)": 0.4, "ωB97M-V in C-PCM": 7.2}, "energy_without_thermal_terms_by_ωB97M-V_kJ_per_mol": -86.5, "centre": "Si2", "centre's_charge": 1.77, "centre's_neighbours": [{"atoms": "Si2–O7", "group": "O(Si), which leaves", "length_ang": 1.765, "bond_order": 0.53, "charge": -0.99, "hydrogen_bonds_accepted": 1}, {"atoms": "Si2–O1", "group": "OH", "length_ang": 1.726, "bond_order": 0.59, "charge": -0.91, "hydrogen_bonds_accepted": 0, "angle_from_the_leaving_atom": 90}, {"atoms": "Si2–N3", "group": "NH₂(Si)", "length_ang": 1.974, "bond_order": 0.43, "charge": -0.92, "hydrogen_bonds_accepted": 0, "angle_from_the_leaving_atom": 89}, {"atoms": "Si2–N5", "group": "NH₂(Si)", "length_ang": 1.974, "bond_order": 0.44, "charge": -0.92, "hydrogen_bonds_accepted": 0, "angle_from_the_leaving_atom": 88}, {"atoms": "Si2–O13", "group": "O(P)", "length_ang": 1.808, "bond_order": 0.49, "charge": -0.98, "hydrogen_bonds_accepted": 0, "angle_from_the_leaving_atom": 90}, {"atoms": "Si2–O15", "group": "OH", "length_ang": 1.729, "bond_order": 0.6, "charge": -0.93, "hydrogen_bonds_accepted": 0, "angle_from_the_leaving_atom": 179}]}, {"point": "saddle 5", "what": "Between the two ends of its descents, Si2–O7 breaks and H34 moves from O12 to O7.", "unstable_mode_per_cm": "88i", "that_mode_mostly_changes": ["Si2–O7"], "free_energy_at_25_C_kJ_per_mol": {"ωB97M-V": 59.5, "PBE0-D3(BJ)": 63.9, "r²SCAN-D4": 57.2, "LC-ωPBE-D3(BJ)": 55.5, "ωB97M-V in C-PCM": 71.6}, "energy_without_thermal_terms_by_ωB97M-V_kJ_per_mol": -37.2, "centre": "Si2", "centre's_charge": 1.82, "centre's_neighbours": [{"atoms": "Si2–O7", "group": "OH(Si), which leaves", "length_ang": 2.622, "bond_order": 0.1, "charge": -0.9, "hydrogen_bonds_accepted": 0}, {"atoms": "Si2–O1", "group": "OH", "length_ang": 1.677, "bond_order": 0.71, "charge": -0.89, "hydrogen_bonds_accepted": 0, "angle_from_the_leaving_atom": 77}, {"atoms": "Si2–N3", "group": "NH₂(Si)", "length_ang": 1.938, "bond_order": 0.47, "charge": -0.92, "hydrogen_bonds_accepted": 0, "angle_from_the_leaving_atom": 90}, {"atoms": "Si2–N5", "group": "NH₂(Si)", "length_ang": 1.95, "bond_order": 0.47, "charge": -0.92, "hydrogen_bonds_accepted": 0, "angle_from_the_leaving_atom": 76}, {"atoms": "Si2–O13", "group": "O(P)", "length_ang": 1.691, "bond_order": 0.62, "charge": -0.98, "hydrogen_bonds_accepted": 0, "angle_from_the_leaving_atom": 77}, {"atoms": "Si2–O15", "group": "OH", "length_ang": 1.666, "bond_order": 0.69, "charge": -0.91, "hydrogen_bonds_accepted": 0, "angle_from_the_leaving_atom": 173}]}, {"point": "the products' complex", "molecules": "Si₃H₁₃PN₂O₆ + SiH₄O + 2 H₂O", "free_energy_at_25_C_kJ_per_mol": {"ωB97M-V": 28.0, "PBE0-D3(BJ)": 25.2, "r²SCAN-D4": 20.8, "LC-ωPBE-D3(BJ)": 23.1, "ωB97M-V in C-PCM": 41.9}, "energy_without_thermal_terms_by_ωB97M-V_kJ_per_mol": -69.2, "centre": "Si2", "centre's_charge": 1.83, "centre's_neighbours": [{"atoms": "Si2–O7", "group": "OH(Si), which leaves", "length_ang": 3.825, "bond_order": 0, "charge": -0.92, "hydrogen_bonds_accepted": 1}, {"atoms": "Si2–O1", "group": "OH", "length_ang": 1.66, "bond_order": 0.73, "charge": -0.88, "hydrogen_bonds_accepted": 1}, {"atoms": "Si2–N3", "group": "NH₂(Si)", "length_ang": 1.939, "bond_order": 0.46, "charge": -0.93, "hydrogen_bonds_accepted": 0}, {"atoms": "Si2–N5", "group": "NH₂(Si)", "length_ang": 1.969, "bond_order": 0.46, "charge": -0.94, "hydrogen_bonds_accepted": 0}, {"atoms": "Si2–O13", "group": "O(P)", "length_ang": 1.658, "bond_order": 0.65, "charge": -0.99, "hydrogen_bonds_accepted": 0}, {"atoms": "Si2–O15", "group": "OH", "length_ang": 1.652, "bond_order": 0.74, "charge": -0.89, "hydrogen_bonds_accepted": 0}]}], "barrier": {"at_25_C_kJ_per_mol": {"ωB97M-V": 59.5, "PBE0-D3(BJ)": 63.9, "r²SCAN-D4": 57.8, "LC-ωPBE-D3(BJ)": 59.8, "ωB97M-V in C-PCM": 71.6}, "range_over_the_methods_kJ_per_mol": 13.8, "that_range_as_percent_of_ωB97M-V's_barrier": 23, "by_ωB97M-V_it_runs": "from the separate reactants to saddle 5", "its_parts_by_ωB97M-V_kJ_per_mol": {"energy_in_a_vacuum": -44.1, "the_continuum": 6.8, "zero_point_energy": 26.8, "thermal_enthalpy": -8.6, "minus_T_times_entropy": 78.5}, "the_same_rise_by_the_structures'_B3LYP-D4_kJ_per_mol": 70.1}, "rates": [{"celsius": 25, "barrier_by_ωB97M-V_kJ_per_mol": 59.5, "log10_of_the_rate_per_second_with_1_mol_per_L_of_etchant": {"ωB97M-V": 2.4, "PBE0-D3(BJ)": 1.6, "r²SCAN-D4": 2.7, "LC-ωPBE-D3(BJ)": 2.3, "ωB97M-V in C-PCM": 0.3}, "log10_of_the_dilute_rate_constant_from_the_separate_reactants_by_ωB97M-V_L_per_mol_s": 2.4}, {"celsius": 80, "barrier_by_ωB97M-V_kJ_per_mol": 73.3, "log10_of_the_rate_per_second_with_1_mol_per_L_of_etchant": {"ωB97M-V": 2.0, "PBE0-D3(BJ)": 1.4, "r²SCAN-D4": 2.4, "LC-ωPBE-D3(BJ)": 2.6, "ωB97M-V in C-PCM": 0.2}}, {"celsius": 160, "barrier_by_ωB97M-V_kJ_per_mol": 93.3, "log10_of_the_rate_per_second_with_1_mol_per_L_of_etchant": {"ωB97M-V": 1.7, "PBE0-D3(BJ)": 1.2, "r²SCAN-D4": 2.0, "LC-ωPBE-D3(BJ)": 2.2, "ωB97M-V in C-PCM": 0.2}}], "another_path": {"mechanism": "associative: the centre takes a new group, and the bond breaks afterwards", "points": ["the reactants' complex", "saddle 1", "intermediate 1", {"point": "saddle 6", "what": "Between the two ends of its descents, H35 moves from O16 to O7 and H36 moves from O9 to O16.", "unstable_mode_per_cm": "458i", "that_mode_mostly_changes": ["O16–H35", "O7–H35"], "free_energy_at_25_C_kJ_per_mol": {"ωB97M-V": 55.0, "PBE0-D3(BJ)": 49.1, "r²SCAN-D4": 44.3, "LC-ωPBE-D3(BJ)": 49.6, "ωB97M-V in C-PCM": 61.2}, "energy_without_thermal_terms_by_ωB97M-V_kJ_per_mol": -32.0, "note": "By ωB97M-V, with the thermal terms, it lies under a neighbouring minimum, and so is no barrier from that side.", "centre": "Si2", "centre's_charge": 1.8, "centre's_neighbours": [{"atoms": "Si2–O7", "group": "OH(Si), which leaves", "length_ang": 1.87, "bond_order": 0.42, "charge": -0.88, "hydrogen_bonds_accepted": 0}, {"atoms": "Si2–O1", "group": "OH", "length_ang": 1.656, "bond_order": 0.7, "charge": -0.9, "hydrogen_bonds_accepted": 0, "angle_from_the_leaving_atom": 89}, {"atoms": "Si2–N3", "group": "NH(Si)", "length_ang": 1.711, "bond_order": 0.82, "charge": -1.17, "hydrogen_bonds_accepted": 0, "angle_from_the_leaving_atom": 90}, {"atoms": "Si2–N5", "group": "NH₂(Si)", "length_ang": 1.996, "bond_order": 0.43, "charge": -0.94, "hydrogen_bonds_accepted": 0, "angle_from_the_leaving_atom": 179}, {"atoms": "Si2–O13", "group": "O(P)", "length_ang": 1.663, "bond_order": 0.66, "charge": -0.98, "hydrogen_bonds_accepted": 0, "angle_from_the_leaving_atom": 92}], "other_changing_bonds": [{"atoms": "O7–H35", "length_ang": 1.163, "bond_order": 0.46}, {"atoms": "O9–H36", "length_ang": 1.564, "bond_order": 0.17}, {"atoms": "O16–H35", "length_ang": 1.259, "bond_order": 0.37}, {"atoms": "O16–H36", "length_ang": 1.021, "bond_order": 0.66}]}, {"point": "intermediate 5", "what": "an adduct", "molecules": "Si₄H₁₅PN₂O₆ + 3 H₂O", "free_energy_at_25_C_kJ_per_mol": {"ωB97M-V": 57.6, "PBE0-D3(BJ)": 54.0, "r²SCAN-D4": 50.8, "LC-ωPBE-D3(BJ)": 53.7, "ωB97M-V in C-PCM": 63.0}, "energy_without_thermal_terms_by_ωB97M-V_kJ_per_mol": -33.3, "centre": "Si2", "centre's_charge": 1.8, "centre's_neighbours": [{"atoms": "Si2–O7", "group": "OH(Si), which leaves", "length_ang": 1.927, "bond_order": 0.38, "charge": -0.84, "hydrogen_bonds_accepted": 0}, {"atoms": "Si2–O1", "group": "OH", "length_ang": 1.652, "bond_order": 0.71, "charge": -0.9, "hydrogen_bonds_accepted": 0, "angle_from_the_leaving_atom": 87}, {"atoms": "Si2–N3", "group": "NH(Si)", "length_ang": 1.707, "bond_order": 0.83, "charge": -1.17, "hydrogen_bonds_accepted": 0, "angle_from_the_leaving_atom": 89}, {"atoms": "Si2–N5", "group": "NH₂(Si)", "length_ang": 1.968, "bond_order": 0.45, "charge": -0.94, "hydrogen_bonds_accepted": 0, "angle_from_the_leaving_atom": 179}, {"atoms": "Si2–O13", "group": "O(P)", "length_ang": 1.656, "bond_order": 0.67, "charge": -0.98, "hydrogen_bonds_accepted": 0, "angle_from_the_leaving_atom": 90}]}, {"point": "saddle 7", "what": "Between the two ends of its descents, Si2–O7 breaks.", "unstable_mode_per_cm": "68i", "that_mode_mostly_changes": ["Si2–O7"], "free_energy_at_25_C_kJ_per_mol": {"ωB97M-V": 65.2, "PBE0-D3(BJ)": 64.5, "r²SCAN-D4": 62.1, "LC-ωPBE-D3(BJ)": 65.5, "ωB97M-V in C-PCM": 70.8}, "energy_without_thermal_terms_by_ωB97M-V_kJ_per_mol": -22.8, "centre": "Si2", "centre's_charge": 1.83, "centre's_neighbours": [{"atoms": "Si2–O7", "group": "OH(Si), which leaves", "length_ang": 2.412, "bond_order": 0.15, "charge": -0.87, "hydrogen_bonds_accepted": 0}, {"atoms": "Si2–O1", "group": "OH", "length_ang": 1.623, "bond_order": 0.79, "charge": -0.9, "hydrogen_bonds_accepted": 0, "angle_from_the_leaving_atom": 82}, {"atoms": "Si2–N3", "group": "NH(Si)", "length_ang": 1.689, "bond_order": 0.85, "charge": -1.17, "hydrogen_bonds_accepted": 0, "angle_from_the_leaving_atom": 81}, {"atoms": "Si2–N5", "group": "NH₂(Si)", "length_ang": 1.881, "bond_order": 0.52, "charge": -0.94, "hydrogen_bonds_accepted": 0, "angle_from_the_leaving_atom": 177}, {"atoms": "Si2–O13", "group": "O(P)", "length_ang": 1.631, "bond_order": 0.7, "charge": -0.98, "hydrogen_bonds_accepted": 0, "angle_from_the_leaving_atom": 81}]}, "the products' complex"], "barrier_at_25_C_kJ_per_mol": {"ωB97M-V": 65.2, "PBE0-D3(BJ)": 64.5, "r²SCAN-D4": 62.7, "LC-ωPBE-D3(BJ)": 69.8, "ωB97M-V in C-PCM": 70.8}}, "net_reaction": {"about": "That bond's reaction with the neutral reagent, between separate molecules in the continuum with no explicit water, each at 1 mol/L but for water, which is pure. Against eight measured equilibria, ωB97M-V's net reactions are 28 kJ/mol (109%) too favourable for the four in which HF replaces a borate's OH, and 6 (47%) off on average for the rest.", "smiles": "O=P(O)(O)O + O[Si](N[SiH3])(N[SiH3])O[SiH3] >> O=P(O)(O)O[Si](O)(N[SiH3])N[SiH3] + O[SiH3]", "free_energy_at_25_C_kJ_per_mol": {"ωB97M-V": 4.5, "PBE0-D3(BJ)": 3.9, "r²SCAN-D4": 5.9, "LC-ωPBE-D3(BJ)": 2.4, "CCSD(T)": 6.2, "ωB97M-V in C-PCM": 9.8}, "energy_without_thermal_terms_by_ωB97M-V_kJ_per_mol": 0.3}, "starts_in_the_search": 10313, "series": ["Si(OH)–OSiH₃, with OSiH₃ or NHSiH₃ on the centre, in which what changes is the number of NHSiH₃ groups on the centre", "Si(NHSiH₃)₂(OH)–OSiH₃ with each etchant"], "structures_ang": {"the separate cluster": ["O -0.468 2.653 0.608", "Si -0.145 1.068 0.306", "N -0.271 0.276 1.810", "Si 0.622 -1.123 2.308", "N 1.383 0.756 -0.390", "Si 1.707 -0.051 -1.890", "O -1.207 0.523 -0.821", "Si -2.342 -0.632 -1.118", "H -0.572 3.248 -0.150", "H -0.959 0.631 2.475", "H 2.027 -0.804 2.679", "H -0.058 -1.699 3.493", "H 0.669 -2.133 1.222", "H 2.202 1.099 0.114", "H 1.002 -1.356 -1.957", "H 1.283 0.743 -3.073", "H 3.171 -0.278 -1.972", "H -2.071 -1.840 -0.302", "H -2.285 -0.975 -2.557", "H -3.688 -0.106 -0.785"], "the reactants' complex": ["O -1.376 -0.680 0.608", "Si -1.371 0.415 -0.615", "N -0.283 1.738 -0.336", "Si 0.702 2.433 -1.616", "N -3.000 0.892 -0.730", "Si -4.390 0.158 0.008", "O -0.753 -0.250 -1.971", "Si -0.726 -1.525 -3.010", "O 3.223 -0.660 2.474", "P 1.737 -0.392 2.104", "O 1.050 -0.329 3.507", "O 1.119 -1.394 1.176", "O 1.705 1.054 1.472", "O 4.681 -1.136 0.427", "O 2.522 -1.455 -1.215", "O -1.492 0.104 3.275", "H -0.494 -1.095 0.808", "H -0.671 2.448 0.293", "H 1.765 1.475 -1.992", "H -0.087 2.772 -2.826", "H 1.313 3.668 -1.070", "H -3.198 1.691 -1.333", "H -4.374 0.291 1.487", "H -5.590 0.847 -0.525", "H -4.475 -1.290 -0.309", "H -0.543 -2.790 -2.260", "H -2.003 -1.581 -3.763", "H 0.398 -1.325 -3.950", "H 3.849 -0.831 1.670", "H 0.039 -0.170 3.475", "H 0.954 1.241 0.825", "H 5.202 -0.362 0.159", "H 3.983 -1.243 -0.273", "H 1.913 -1.445 -0.441", "H 2.353 -0.617 -1.672", "H -2.049 -0.491 3.801", "H -1.633 -0.165 2.338"], "saddle 1": ["O -0.916 -0.314 -2.071", "Si -1.189 -0.571 -0.479", "N -1.067 -2.074 0.310", "Si 0.261 -3.165 0.544", "N -0.895 0.922 0.563", "Si -2.342 1.696 1.346", "O -2.854 -0.377 -0.484", "Si -4.079 -0.290 -1.572", "O 2.708 1.088 -1.017", "P 2.132 -0.374 -1.245", "O 1.731 -0.494 -2.679", "O 3.309 -1.372 -0.828", "O 1.024 -0.674 -0.246", "O 3.461 1.666 1.397", "O 1.399 0.153 2.315", "O 0.430 2.816 -1.054", "H -0.003 -0.400 -2.437", "H -1.979 -2.466 0.545", "H -0.369 -4.431 1.014", "H 1.003 -3.478 -0.700", "H 1.223 -2.748 1.591", "H -0.410 1.648 -0.030", "H -3.040 0.682 2.154", "H -1.767 2.746 2.217", "H -3.177 2.305 0.297", "H -5.349 -0.220 -0.811", "H -4.097 -1.491 -2.445", "H -3.955 0.921 -2.420", "H 3.048 1.295 -0.078", "H -0.194 0.709 1.296", "H 4.115 -1.292 -1.366", "H 4.328 1.300 1.631", "H 2.802 1.133 1.908", "H 1.408 -0.383 1.489", "H 1.395 -0.483 3.047", "H 0.605 3.648 -0.589", "H 1.300 2.370 -1.113"], "intermediate 1": ["O 1.680 0.782 -0.025", "Si 0.643 -0.199 0.817", "N 1.118 -1.585 1.714", "Si 1.181 -3.225 1.156", "N 1.013 1.000 2.386", "Si -0.286 1.127 3.634", "O -0.947 0.332 0.920", "Si -2.402 -0.446 0.756", "O 0.551 -2.712 -2.624", "P 0.422 -1.214 -2.125", "O -0.904 -0.698 -2.768", "O 1.639 -0.454 -2.543", "O 0.251 -1.266 -0.592", "O 1.409 2.046 -3.644", "O -1.188 1.818 -2.783", "O -1.177 2.888 -0.250", "H 1.870 0.505 -0.945", "H 1.448 -1.462 2.669", "H -0.139 -3.769 0.755", "H 1.673 -4.027 2.309", "H 2.124 -3.428 0.029", "H 1.182 1.930 1.983", "H -0.894 -0.206 3.810", "H -1.259 2.133 3.173", "H 0.355 1.564 4.894", "H -2.280 -1.859 1.181", "H -3.361 0.259 1.639", "H -2.882 -0.374 -0.641", "H -0.159 -3.314 -2.339", "H 1.915 0.745 2.807", "H 1.522 2.006 -4.606", "H 1.562 1.124 -3.326", "H -0.296 2.054 -3.138", "H -1.059 0.333 -2.730", "H -1.103 2.070 0.285", "H -1.223 2.218 -1.878", "H -2.003 3.305 0.039"], "saddle 2": ["O 1.044 1.233 -1.326", "Si 0.361 0.484 -0.033", "N -1.418 0.216 -0.030", "Si -2.238 -0.215 1.483", "N 0.085 2.348 0.662", "Si 1.514 3.430 0.498", "O 1.121 0.167 1.399", "Si 1.974 -1.108 2.014", "O -1.503 -1.738 -1.592", "P -0.007 -2.159 -1.600", "O 0.628 -2.201 -2.953", "O 0.123 -3.602 -0.970", "O 0.699 -1.170 -0.618", "O -2.232 2.881 -1.067", "O 2.276 -0.112 -3.323", "O -1.110 -4.137 1.287", "H 1.505 0.699 -2.024", "H -1.594 -0.808 -0.882", "H -2.150 0.899 2.457", "H -3.655 -0.495 1.165", "H -1.574 -1.415 2.029", "H -0.711 2.761 0.145", "H 2.749 2.640 0.656", "H 1.438 4.099 -0.813", "H 1.426 4.436 1.583", "H 1.118 -2.306 2.172", "H 2.451 -0.680 3.350", "H 3.141 -1.433 1.162", "H 1.733 -0.941 -3.256", "H -1.895 1.025 -0.461", "H -3.034 3.366 -0.819", "H -2.059 3.134 -1.987", "H -0.217 2.301 1.641", "H 3.176 -0.376 -3.080", "H -0.747 -3.570 1.987", "H -2.050 -3.897 1.245", "H -0.366 -3.757 -0.103"], "intermediate 2": ["O 1.217 -0.459 1.321", "Si 0.678 0.022 -0.144", "N 1.193 1.848 0.303", "Si 0.594 3.162 -0.780", "N 0.031 -1.779 -0.627", "Si -0.252 -2.065 -2.386", "O 1.629 -0.001 -1.478", "Si 2.822 0.495 -2.487", "O -2.529 1.243 1.423", "P -2.339 0.378 0.216", "O -2.585 -1.099 0.343", "O -3.267 0.879 -0.995", "O -0.872 0.610 -0.367", "O -2.014 -2.494 2.591", "O 0.648 -2.911 2.223", "O -0.383 2.328 2.665", "H 1.054 -1.385 1.650", "H 2.208 1.910 0.443", "H 0.519 2.645 -2.160", "H -0.730 3.579 -0.284", "H 1.564 4.275 -0.701", "H -0.864 -1.915 -0.125", "H -0.837 -0.842 -2.964", "H 1.041 -2.413 -3.004", "H -1.200 -3.196 -2.498", "H 2.264 0.621 -3.853", "H 3.346 1.809 -2.038", "H 3.914 -0.505 -2.474", "H -0.153 1.742 3.400", "H 0.778 2.021 1.246", "H -2.174 -1.919 3.355", "H -2.256 -1.944 1.802", "H 0.673 -2.493 -0.262", "H -0.320 -2.806 2.423", "H -3.276 1.844 -1.111", "H 1.069 -3.109 3.073", "H -1.192 1.923 2.257"], "saddle 3": ["O -1.579 -0.621 0.453", "Si -0.425 0.431 -0.103", "N -1.626 0.652 -1.629", "Si -3.395 0.731 -1.217", "N 1.006 0.661 -1.327", "Si 1.937 2.219 -1.152", "O -0.661 1.984 0.408", "Si -0.726 2.753 1.864", "O 1.314 -0.388 3.464", "P 1.095 -1.174 2.074", "O -0.144 -2.009 2.283", "O 2.361 -1.877 1.674", "O 0.791 -0.031 1.032", "O -0.662 -3.886 0.355", "O -0.014 -2.047 -1.665", "O 2.702 -1.598 -0.980", "H -1.287 -1.186 1.205", "H -1.469 -0.158 -2.246", "H -4.020 1.496 -2.321", "H -3.563 1.454 0.054", "H -3.925 -0.642 -1.187", "H 0.723 0.566 -2.310", "H 1.064 3.307 -1.628", "H 3.120 2.064 -2.023", "H 2.324 2.364 0.259", "H 0.640 3.014 2.374", "H -1.429 4.040 1.655", "H -1.468 1.928 2.847", "H 2.137 0.128 3.497", "H -1.371 1.475 -2.190", "H -1.604 -4.101 0.421", "H -0.487 -3.271 1.110", "H 1.686 -0.124 -1.185", "H -0.325 -2.698 -0.995", "H 0.958 -2.121 -1.625", "H 2.690 -1.739 0.004", "H 3.631 -1.594 -1.252"], "intermediate 3": ["O -1.406 -0.254 0.677", "Si -0.170 0.381 -0.327", "N -1.618 0.765 -1.604", "Si -3.183 -0.121 -1.379", "N -0.391 2.142 0.534", "Si -1.449 2.179 2.003", "O 0.899 1.068 -1.469", "Si 2.434 1.624 -1.445", "O 1.998 -0.344 3.125", "P 1.511 -1.112 1.790", "O 0.274 -1.874 2.201", "O 2.657 -1.909 1.223", "O 1.133 0.047 0.800", "O -0.743 -3.381 0.179", "O 0.006 -1.265 -1.196", "O 2.423 -2.202 -1.436", "H -1.072 -0.876 1.353", "H -1.229 0.549 -2.529", "H -3.943 0.140 -2.627", "H -3.917 0.460 -0.244", "H -2.932 -1.566 -1.269", "H -0.695 2.861 -0.134", "H -1.293 3.549 2.553", "H -0.951 1.206 2.988", "H -2.849 1.979 1.595", "H 2.648 2.565 -0.311", "H 3.438 0.536 -1.344", "H 2.668 2.358 -2.714", "H 2.851 0.110 3.021", "H -1.810 1.773 -1.662", "H -1.698 -3.481 0.308", "H -0.403 -2.981 1.020", "H 0.552 2.449 0.802", "H -0.394 -2.063 -0.726", "H 0.954 -1.547 -1.415", "H 3.084 -1.649 -1.879", "H 2.615 -2.114 -0.460"], "saddle 4": ["O -1.406 -0.215 0.657", "Si -0.166 0.389 -0.391", "N -1.631 0.803 -1.654", "Si -3.173 -0.114 -1.436", "N -0.450 2.177 0.500", "Si -1.491 2.152 1.971", "O 0.902 1.184 -1.478", "Si 2.439 1.717 -1.401", "O 2.168 -0.335 3.059", "P 1.563 -1.019 1.740", "O 0.385 -1.837 2.190", "O 2.697 -1.797 1.067", "O 1.137 0.157 0.816", "O -0.712 -3.439 0.234", "O 0.081 -1.149 -1.210", "O 2.385 -2.086 -1.322", "H -1.072 -0.855 1.311", "H -1.236 0.598 -2.579", "H -3.939 0.123 -2.687", "H -3.926 0.454 -0.306", "H -2.897 -1.554 -1.319", "H -0.783 2.888 -0.162", "H -2.895 1.927 1.589", "H -1.380 3.520 2.544", "H -0.957 1.198 2.956", "H 2.627 2.677 -0.277", "H 3.432 0.626 -1.243", "H 2.736 2.431 -2.669", "H 2.973 0.187 2.905", "H -1.839 1.807 -1.700", "H -1.653 -3.541 0.437", "H -0.332 -2.972 1.017", "H 0.485 2.509 0.760", "H -0.380 -1.907 -0.790", "H 1.404 -1.680 -1.383", "H 2.588 -1.992 -0.204", "H 2.318 -3.030 -1.542"], "intermediate 4": ["O -1.568 -1.767 0.054", "Si -0.380 -0.538 0.293", "N -1.759 0.863 0.472", "Si -2.114 1.460 2.128", "N 1.121 -1.795 0.044", "Si 0.729 -3.546 0.115", "O -0.352 -0.239 -1.447", "Si -1.351 -0.744 -2.651", "O 1.453 3.115 -0.183", "P 1.892 1.597 -0.229", "O 3.274 1.478 0.307", "O 1.799 1.136 -1.743", "O 0.838 0.777 0.532", "O 3.310 -0.874 1.806", "O -0.372 -0.814 2.000", "O -1.025 3.298 -1.100", "H -1.958 -2.092 0.875", "H -2.621 0.493 0.056", "H -2.831 0.413 2.878", "H -0.865 1.893 2.779", "H -3.005 2.635 1.962", "H 1.558 -1.593 -0.863", "H -0.026 -3.835 1.347", "H 0.005 -3.928 -1.110", "H 2.027 -4.264 0.160", "H -1.257 -2.203 -2.897", "H -0.912 -0.036 -3.881", "H -2.765 -0.382 -2.381", "H 0.523 3.267 -0.529", "H -1.502 1.665 -0.128", "H 3.406 -0.038 1.292", "H 4.137 -1.357 1.657", "H 1.860 -1.567 0.737", "H 0.955 0.592 -1.856", "H 0.363 -0.390 2.462", "H -1.063 3.214 -2.067", "H -1.524 4.104 -0.894"], "saddle 5": ["O -1.852 -1.774 -0.228", "Si -0.673 -1.139 0.782", "N -1.704 0.500 0.703", "Si -1.978 1.365 2.277", "N 0.506 -2.650 0.425", "Si 2.035 -2.789 1.392", "O 0.298 -0.661 -1.606", "Si -0.644 -0.530 -2.955", "O 0.863 2.287 1.053", "P 1.729 0.961 0.828", "O 2.795 0.932 1.867", "O 2.144 0.878 -0.630", "O 0.723 -0.242 1.103", "O 1.494 2.675 -2.554", "O -1.172 -1.611 2.299", "O -0.716 2.769 -1.013", "H -1.742 -2.670 -0.574", "H -2.622 0.239 0.322", "H -3.215 0.786 2.837", "H -0.833 1.162 3.176", "H -2.168 2.794 1.955", "H -0.027 -3.526 0.492", "H 2.424 -4.215 1.336", "H 3.054 -1.948 0.745", "H 1.745 -2.390 2.781", "H -1.087 -1.892 -3.333", "H 0.145 0.061 -4.066", "H -1.836 0.319 -2.713", "H 0.304 2.569 0.271", "H -1.328 1.159 0.000", "H 1.483 2.189 -3.392", "H 1.830 2.029 -1.882", "H 0.750 -2.557 -0.572", "H 1.050 -0.033 -1.398", "H -0.558 -1.471 3.034", "H -0.031 2.807 -1.729", "H -1.184 3.617 -1.033"], "the products' complex": ["O -1.565 -0.528 -0.711", "Si -0.814 -0.653 0.765", "N -1.816 0.906 1.334", "Si -1.659 1.410 3.069", "N 0.210 -2.236 0.196", "Si 1.611 -2.760 1.222", "O 1.638 -1.270 -2.106", "Si 1.161 -1.413 -3.682", "O 1.137 2.590 0.991", "P 1.721 1.173 0.554", "O 2.975 0.945 1.323", "O 1.783 1.090 -0.958", "O 0.627 0.115 1.051", "O -0.505 1.618 -2.358", "O -1.516 -1.447 2.032", "O -1.067 3.262 -0.309", "H -1.470 -1.246 -1.355", "H -2.806 0.705 1.141", "H -2.771 0.778 3.803", "H -0.348 0.980 3.580", "H -1.779 2.883 3.097", "H -0.420 -3.028 0.019", "H 1.804 -4.206 0.978", "H 2.785 -1.987 0.789", "H 1.265 -2.511 2.635", "H -0.321 -1.426 -3.793", "H 1.687 -2.706 -4.182", "H 1.697 -0.298 -4.502", "H 0.345 2.919 0.473", "H -1.602 1.715 0.724", "H -1.035 0.896 -1.970", "H 0.377 1.484 -1.931", "H 0.621 -2.001 -0.734", "H 1.728 -0.358 -1.694", "H -1.380 -2.393 2.176", "H -0.953 2.819 -1.190", "H -1.345 4.175 -0.476"], "saddle 6": ["O -0.707 -1.320 0.397", "Si -0.219 0.259 0.500", "N -0.801 1.303 1.724", "Si -2.258 2.246 1.779", "N 1.331 -0.280 1.636", "Si 1.011 -1.521 2.904", "O -1.667 0.742 -0.582", "Si -2.877 -0.333 -1.054", "O 0.923 1.875 -2.914", "P 1.385 0.678 -2.125", "O 0.594 -0.584 -2.707", "O 2.862 0.410 -2.077", "O 0.867 0.825 -0.626", "O 3.275 -1.477 -0.211", "O 1.070 -2.711 -1.122", "O -1.358 2.661 -2.024", "H -0.123 -1.955 -0.083", "H -0.231 1.407 2.562", "H -3.483 1.422 1.634", "H -2.280 2.889 3.117", "H -2.301 3.313 0.748", "H 1.765 0.559 2.037", "H -0.302 -1.245 3.517", "H 2.084 -1.411 3.919", "H 1.054 -2.841 2.250", "H -2.361 -1.378 -1.960", "H -3.846 0.515 -1.790", "H -3.533 -0.919 0.130", "H 1.094 -3.642 -1.387", "H 2.061 -0.659 1.002", "H 3.276 -0.777 -0.919", "H 4.194 -1.757 -0.088", "H 1.969 -2.478 -0.773", "H 0.786 -1.442 -2.239", "H -1.543 1.691 -1.241", "H -0.445 2.458 -2.431", "H -1.266 3.477 -1.505"], "intermediate 5": ["O -0.696 -1.301 0.407", "Si -0.177 0.263 0.523", "N -0.788 1.312 1.723", "Si -2.265 2.226 1.784", "N 1.353 -0.270 1.641", "Si 1.034 -1.507 2.919", "O -1.677 0.740 -0.589", "Si -2.867 -0.362 -1.081", "O 0.972 1.895 -2.910", "P 1.396 0.688 -2.123", "O 0.583 -0.557 -2.710", "O 2.866 0.381 -2.056", "O 0.867 0.842 -0.624", "O 3.240 -1.511 -0.198", "O 1.027 -2.708 -1.141", "O -1.370 2.727 -2.056", "H -0.133 -1.943 -0.092", "H -0.217 1.436 2.558", "H -3.471 1.374 1.650", "H -2.289 2.873 3.120", "H -2.336 3.287 0.748", "H 1.796 0.567 2.039", "H -0.275 -1.219 3.534", "H 2.116 -1.393 3.922", "H 1.067 -2.827 2.265", "H -2.310 -1.405 -1.963", "H -3.828 0.470 -1.842", "H -3.524 -0.936 0.106", "H 1.030 -3.640 -1.405", "H 2.081 -0.660 1.006", "H 3.252 -0.809 -0.906", "H 4.156 -1.791 -0.059", "H 1.928 -2.497 -0.785", "H 0.763 -1.421 -2.251", "H -1.571 1.617 -1.184", "H -0.462 2.521 -2.435", "H -1.271 3.538 -1.532"], "saddle 7": ["O -0.765 -1.514 0.611", "Si -0.131 -0.035 0.820", "N -0.877 1.001 1.926", "Si -2.257 2.063 1.844", "N 1.417 -0.470 1.797", "Si 2.597 0.844 2.257", "O -2.053 0.610 -0.485", "Si -3.196 -0.532 -0.881", "O 0.994 1.673 -2.700", "P 1.257 0.419 -1.924", "O 0.357 -0.732 -2.571", "O 2.679 -0.038 -1.772", "O 0.645 0.624 -0.454", "O 2.928 -2.045 -0.037", "O 0.658 -2.999 -1.129", "O -1.507 2.504 -2.220", "H -0.321 -2.156 -0.001", "H -0.455 1.000 2.856", "H -3.559 1.364 1.742", "H -2.240 2.773 3.151", "H -2.147 3.080 0.776", "H 1.956 -1.161 1.220", "H 3.764 0.163 2.850", "H 1.907 1.703 3.237", "H 2.943 1.565 1.021", "H -4.285 0.147 -1.629", "H -3.735 -1.102 0.371", "H -2.636 -1.604 -1.735", "H 0.530 -3.923 -1.394", "H 1.146 -0.998 2.640", "H 2.988 -1.312 -0.711", "H 3.828 -2.371 0.114", "H 1.569 -2.919 -0.753", "H 0.478 -1.632 -2.169", "H -1.867 1.337 -1.161", "H -0.578 2.252 -2.478", "H -2.032 2.419 -3.030"]}, "run_times": ["search by a learned potential (OrbMol-v2) plus a model of solvation (37 atoms): 1,060 s on 32 vCPUs (AMD EPYC).", "convergence of saddles, with the descents to their ends, by B3LYP-D4 in C-PCM water, in PySCF, 7 runs (37 atoms): 623 to 1,906 s each on 16 vCPUs (AMD EPYC, Intel Xeon).", "relaxation of the lowest candidates by B3LYP-D4 in C-PCM water, in PySCF, 8 runs (37 atoms): 98 to 1,324 s each on 16 vCPUs (AMD EPYC, Intel Xeon).", "vibrations by B3LYP-D4 in C-PCM water, in PySCF, 28 runs (37 atoms): 732 to 1,351 s each on 32 vCPUs (AMD EPYC, Intel Xeon).", "def2-TZVPD single points in PySCF, in four functionals in SMD water, and in ωB97M-V also in C-PCM and a vacuum, 14 runs (37 atoms): 1,189 to 1,942 s each on 8 vCPUs (AMD EPYC, Intel Xeon).", "search by a learned potential (OrbMol-v2) plus a model of solvation, 3 runs (17 to 22 atoms): 269 to 529 s each on 16 vCPUs (AMD EPYC, Intel Xeon).", "relaxation of the lowest candidates by B3LYP-D4 in C-PCM water, in PySCF, 2 runs (20 to 22 atoms): 255 to 350 s each on 8 vCPUs (AMD EPYC, Intel Xeon).", "vibrations by B3LYP-D4 in C-PCM water, in PySCF, 3 runs (17 to 22 atoms): 212 to 675 s each on 16 vCPUs (AMD EPYC, Intel Xeon).", "relaxation of the lowest candidates by B3LYP-D4 in C-PCM water, in PySCF, 3 runs (6 to 17 atoms): 17 to 276 s each on 4 vCPUs (AMD EPYC).", "search by a learned potential (OrbMol-v2) plus a model of solvation, 2 runs (6 to 8 atoms): 18 to 161 s each on 4 vCPUs (AMD EPYC).", "vibrations by B3LYP-D4 in C-PCM water, in PySCF, 2 runs (6 to 8 atoms): 21 to 79 s each on 4 vCPUs (AMD EPYC).", "def2-TZVPD single points in PySCF, in four functionals in SMD water, and in ωB97M-V also in C-PCM and a vacuum, 5 runs (6 to 22 atoms): 39 to 660 s each on 4 vCPUs (AMD EPYC)."]}